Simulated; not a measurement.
{"series": "A free film of a compound in the phase polar orthorhombic (Pca2₁) with (011) faces, 16 layers of cations thick, at its crystal's own lattice, bare", "what_changes": "the compound", "about": "These values are gathered from the members' own records, and the series may have further members that aren't given here. A pair of members is compared in the methods that have both. The methods disagree on it if two put it in opposite orders, each by more than any stated margin, and it's otherwise too close to tell if one is within that margin. Signs are counted likewise. A percentage is null where the mean size is within the margin. Agreement between methods doesn't show that they're right.", "quantities": [{"quantity": "the film's energy over the compound's usual crystal, in meV per cation", "methods_and_checks": ["Single points, in VASP unless another code is named, on r²SCAN+rVV10 structures that the learned potential PET-MAD searched, at 0 K with static nuclei. One-shot HSE06 is HSE06's energy and levels on r²SCAN+rVV10's orbitals, without self-consistency. r²SCAN+rVV10's bare surface energies, as means over Wulff shapes, against 17 measured on oxides, nearly all by calorimetry on powders: 28% off on average (our mark is 25%), and 7 are too large in size; the changes between them are 79% off (mark 50%), and 37 of 49 go the right way. This missed our marks. The measurements disagree too: monoclinic ZrO2 has 3.45 J/m² by its heat of solution (Radha et al., 2009), and 1.93 by that of adsorbing water (Drazin and Castro, 2015). r²SCAN+rVV10's shifts of the outer atoms, against 18 from diffraction on TiO2, Al2O3, MgO and ZnO: 64% off on average (our mark is 40%), and 12 are too large in size; 16 of 18 have the right sign. This missed our marks. A search with twice the effort, from another seed, found a lower form, by over 0.02 J/m², in 0 of 40 bare films that keep their phase. The largest gain was 0.00 J/m², or 0% of their mean surface energy. The records give the forms so found, but a film with no such start may have missed as much."], "members": [{"member": "HfO2", "note": "A film that we count as having left this phase is 0.33 J/m² lower in r²SCAN+rVV10. Its faces have over 11 μC/cm² of uncancelled charge. The gap of the film is only 0.06 eV in r²SCAN+rVV10, so electrons may have moved between its faces or into empty states. Its k-mesh is then too coarse, so its energies and the vacuum's step are unsure, and no band edge is given. A triplet of the film was tried, and didn't converge. Any faces with which it leaves its phase are passed over, so its faces needn't be those that it has at other thicknesses.", "r²SCAN+rVV10": 398.6, "r²SCAN": 375.3, "PBEsol": 354.4, "LDA": 375.9}, {"member": "ZrO2", "note": "It has left its phase, as it was cut.", "r²SCAN+rVV10": 293.7, "r²SCAN": 263.8, "PBEsol": 249.2, "LDA": 281.4, "one-shot HSE06": 255.2}, {"member": "Hf0.5Zr0.5O2", "note": "A film that we count as having left this phase is 0.36 J/m² lower in r²SCAN+rVV10. Its faces have over 11 μC/cm² of uncancelled charge. The gap of the film is only 0.18 eV in r²SCAN+rVV10, so electrons may have moved between its faces or into empty states. Its k-mesh is then too coarse, so its energies and the vacuum's step are unsure, and no band edge is given. A triplet of the film was tried, and didn't converge. Any faces with which it leaves its phase are passed over, so its faces needn't be those that it has at other thicknesses.", "r²SCAN+rVV10": 374.6, "r²SCAN": 351.2, "PBEsol": 335.2, "LDA": 357.3, "one-shot HSE06": 339.4}], "agreement": {"margin": 3.0, "all methods": {"on_each_member's_sign": {"agree": 3, "disagree": 0}, "on_each_pair's_order": {"agree": 3, "disagree": 0}}, "r²SCAN against r²SCAN+rVV10": {"on_each_member's_sign": {"agree": 3, "disagree": 0}, "on_each_pair's_order": {"agree": 3, "disagree": 0}, "mean_difference": -25.5, "mean_absolute_difference_as_percent_of_the_mean_size": 7.2, "mean_absolute_difference_in_changes_between_members_as_percent_of_their_mean_size": 6.3}, "PBEsol against r²SCAN+rVV10": {"on_each_member's_sign": {"agree": 3, "disagree": 0}, "on_each_pair's_order": {"agree": 3, "disagree": 0}, "mean_difference": -42.7, "mean_absolute_difference_as_percent_of_the_mean_size": 12.0, "mean_absolute_difference_in_changes_between_members_as_percent_of_their_mean_size": 4.9}, "LDA against r²SCAN+rVV10": {"on_each_member's_sign": {"agree": 3, "disagree": 0}, "on_each_pair's_order": {"agree": 3, "disagree": 0}, "mean_difference": -17.4, "mean_absolute_difference_as_percent_of_the_mean_size": 4.9, "mean_absolute_difference_in_changes_between_members_as_percent_of_their_mean_size": 9.9}, "one-shot HSE06 against r²SCAN+rVV10": {"on_each_member's_sign": {"agree": 2, "disagree": 0}, "on_each_pair's_order": {"agree": 1, "disagree": 0}, "mean_difference": -36.9, "mean_absolute_difference_as_percent_of_the_mean_size": 11.0, "mean_absolute_difference_in_changes_between_members_as_percent_of_their_mean_size": 4.1}}}, {"quantity": "the vacuum's level beside the polarisation's negative face, over that beside its positive one, in eV", "methods_and_checks": ["Single points, in VASP unless another code is named, on r²SCAN+rVV10 structures that the learned potential PET-MAD searched, at 0 K with static nuclei. One-shot HSE06 is HSE06's energy and levels on r²SCAN+rVV10's orbitals, without self-consistency. It hasn't been checked against measurements. A search with twice the effort, from another seed, found a lower form, by over 0.02 J/m², in 0 of 40 bare films that keep their phase. The largest gain was 0.00 J/m², or 0% of their mean surface energy. The records give the forms so found, but a film with no such start may have missed as much."], "members": [{"member": "HfO2", "note": "A film that we count as having left this phase is 0.33 J/m² lower in r²SCAN+rVV10. Its faces have over 11 μC/cm² of uncancelled charge. The gap of the film is only 0.06 eV in r²SCAN+rVV10, so electrons may have moved between its faces or into empty states. Its k-mesh is then too coarse, so its energies and the vacuum's step are unsure, and no band edge is given. A triplet of the film was tried, and didn't converge. Any faces with which it leaves its phase are passed over, so its faces needn't be those that it has at other thicknesses.", "r²SCAN+rVV10": 4.4, "r²SCAN": 4.47, "PBEsol": 4.04, "LDA": 3.99}, {"member": "ZrO2", "note": "It has left its phase, as it was cut.", "r²SCAN+rVV10": 0.0, "r²SCAN": 0.0, "PBEsol": 0.0, "LDA": 0.0}, {"member": "Hf0.5Zr0.5O2", "note": "A film that we count as having left this phase is 0.36 J/m² lower in r²SCAN+rVV10. Its faces have over 11 μC/cm² of uncancelled charge. The gap of the film is only 0.18 eV in r²SCAN+rVV10, so electrons may have moved between its faces or into empty states. Its k-mesh is then too coarse, so its energies and the vacuum's step are unsure, and no band edge is given. A triplet of the film was tried, and didn't converge. Any faces with which it leaves its phase are passed over, so its faces needn't be those that it has at other thicknesses.", "r²SCAN+rVV10": 4.38, "r²SCAN": 4.38, "PBEsol": 3.96, "LDA": 3.94}], "agreement": {"margin": 0.05, "all methods": {"on_each_member's_sign": {"agree": 2, "disagree": 0, "too_close_to_tell": 1}, "on_each_pair's_order": {"agree": 2, "disagree": 0, "too_close_to_tell": 1}}, "r²SCAN against r²SCAN+rVV10": {"on_each_member's_sign": {"agree": 2, "disagree": 0, "too_close_to_tell": 1}, "on_each_pair's_order": {"agree": 2, "disagree": 0, "too_close_to_tell": 1}, "mean_difference": 0.0233, "mean_absolute_difference_as_percent_of_the_mean_size": 0.8, "mean_absolute_difference_in_changes_between_members_as_percent_of_their_mean_size": 1.6}, "PBEsol against r²SCAN+rVV10": {"on_each_member's_sign": {"agree": 2, "disagree": 0, "too_close_to_tell": 1}, "on_each_pair's_order": {"agree": 2, "disagree": 0, "too_close_to_tell": 1}, "mean_difference": -0.26, "mean_absolute_difference_as_percent_of_the_mean_size": 8.9, "mean_absolute_difference_in_changes_between_members_as_percent_of_their_mean_size": 9.5}, "LDA against r²SCAN+rVV10": {"on_each_member's_sign": {"agree": 2, "disagree": 0, "too_close_to_tell": 1}, "on_each_pair's_order": {"agree": 2, "disagree": 0, "too_close_to_tell": 1}, "mean_difference": -0.283, "mean_absolute_difference_as_percent_of_the_mean_size": 9.7, "mean_absolute_difference_in_changes_between_members_as_percent_of_their_mean_size": 10.0}}}, {"quantity": "the polar shift in the film's middle, as a percentage of the crystal's", "methods_and_checks": ["Single points, in VASP unless another code is named, on r²SCAN+rVV10 structures that the learned potential PET-MAD searched, at 0 K with static nuclei. One-shot HSE06 is HSE06's energy and levels on r²SCAN+rVV10's orbitals, without self-consistency. It hasn't been checked against measurements. A search with twice the effort, from another seed, found a lower form, by over 0.02 J/m², in 0 of 40 bare films that keep their phase. The largest gain was 0.00 J/m², or 0% of their mean surface energy. The records give the forms so found, but a film with no such start may have missed as much."], "members": [{"member": "HfO2", "note": "A film that we count as having left this phase is 0.33 J/m² lower in r²SCAN+rVV10. Its faces have over 11 μC/cm² of uncancelled charge. The gap of the film is only 0.06 eV in r²SCAN+rVV10, so electrons may have moved between its faces or into empty states. Its k-mesh is then too coarse, so its energies and the vacuum's step are unsure, and no band edge is given. A triplet of the film was tried, and didn't converge. Any faces with which it leaves its phase are passed over, so its faces needn't be those that it has at other thicknesses.", "r²SCAN+rVV10": 67.0}, {"member": "ZrO2", "note": "It has left its phase, as it was cut."}, {"member": "Hf0.5Zr0.5O2", "note": "A film that we count as having left this phase is 0.36 J/m² lower in r²SCAN+rVV10. Its faces have over 11 μC/cm² of uncancelled charge. The gap of the film is only 0.18 eV in r²SCAN+rVV10, so electrons may have moved between its faces or into empty states. Its k-mesh is then too coarse, so its energies and the vacuum's step are unsure, and no band edge is given. A triplet of the film was tried, and didn't converge. Any faces with which it leaves its phase are passed over, so its faces needn't be those that it has at other thicknesses.", "r²SCAN+rVV10": 62.0}]}]}